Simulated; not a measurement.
{"formula": "Li3SmSb2", "space_group": "P-3m1", "property": "Bader charges", "method": {"name": "r²SCAN, with Bader's analysis of the density", "program": "our DFT code", "known_error": "In our tests on ten compounds of lanthanides with 4f in the core, our DFT code's charge on the lanthanide was 0.03 to 0.08 e higher than VASP's, and no other element's differed by more."}, "notes": ["A Bader charge is not an oxidation state: in a salt it's usually smaller, and in an alloy it also counts how the atoms share the space.", "Our own script averages the atoms' charges, and gives any maximum of the density on a bond between two like atoms of a non-metal or metalloid to those atoms.", "Electrons between the atoms, as in an electride, count as an atom's unless the density has a maximum there.", "The values leave out spin–orbit coupling.", "The remaining notes are on the crystal's structure and ground state.", "Sm is calculated as trivalent, with its 4f electrons held in the core, so their moment and levels are left out. Its PAW file is pslibrary's, regenerated with an added f projector that was set by agreement with VASP.", "The ground state's values with spin–orbit coupling are our DFT code's without it, plus the changes that VASP finds in r²SCAN, since our DFT code can't add it with our PAW files that hold 4f electrons in the core."], "caution": "The crystal's structure or ground state is in some doubt; see the notes after the results.", "structure": {"cell": {"a": 4.567, "c": 7.279}, "sites": [["Li", "1a", 0, 0, 0], ["Li", "2d", "1/3", "2/3", 0.1463], ["Sm", "1b", 0, 0, 0.5], ["Sb", "2d", "1/3", "2/3", 0.7526]], "relaxed_in": "r²SCAN", "starting_structure": "a calculated one from the Materials Project"}, "values": {"mean_charges_e": {"Li": 0.86, "Sm": 1.62, "Sb": -2.1}, "mean_basin_volumes_Å3": {"Li": 3.8, "Sm": 21.0, "Sb": 49.5}}, "ground_state": {"method": "r²SCAN", "program": "our DFT code", "energy_above_hull_meV_per_atom": 0, "magnetic_order_without_4f_moments": "none"}, "notes_on_the_results": {"notes": ["The remaining notes are on the crystal's structure and ground state.", "The ground state's bands, in r²SCAN, touch or overlap only slightly, and that functional can close a real gap."]}, "run_times": {"this_property": ["Our DFT code, r²SCAN single point with Bader charges (6 atoms, 847 k-points): 12 s on 4 vCPUs (AMD EPYC)."]}}